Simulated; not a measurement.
{"formula": "La3N2", "space_group": "R-3m", "property": "orbital make-up of the electronic states", "method": {"name": "r²SCAN+rVV10, with Löwdin's projections of the states", "program": "our DFT code", "known_error": "In our tests on 61 crystals, our DFT code and VASP agreed within 0.05 eV on a centre and 1 point on a share nine times in ten, but another choice of orbitals often changes a share by 10 to 60% of itself, and typically moves a centre by 0.1 eV, or by 0.3 for an early metal's d and 0.7 for a metal's p."}, "notes": ["Our DFT code projects the states on free atoms' orbitals, made orthogonal by Löwdin's method, and our own script averages over energy, so counts and shares are approximate.", "A shell's centre is the mean energy of the middle 80% of its filled states, over all its element's atoms, and its marks are the means around their 10% and 90% points. Its count includes its share of the bonds, so a formally empty shell has one too.", "What a shell has below the lowest energy that is counted, as in the 2s bands of N, O and F, is left out, so its count can be short.", "Energies are from the Fermi level, and states are counted down to −12 eV. A shell may have gaps between its marks, so its centre is a mean and needn't be a level. Weight in a distant band can pull a mark far out, and the centre too.", "Densities of states are of both spins, and are converged to about 5%, except beside narrow peaks and in dips. Those at the Fermi level are averaged over about 0.1 eV, so beside a steep edge they take in its tail.", "The rest of the states lies in shells that aren't named, such as most elements' outer s, or in no orbital, as between the atoms. Most metals' empty p shells aren't projected on, so their neighbours' counts and shares take in part of that weight.", "The d shell of La is wide enough to take in part of the neighbours' states, so its weight in the filled states and at the Fermi level can be too high.", "The f shell of La is empty in the free atom, so its count is mixed in from other states, and its weight in the filled states and at the Fermi level depends much on the projection."], "caution": "The crystal's structure or ground state is in some doubt; see the notes after the results.", "values": {"filled_shells": {"La 5d": {"electrons_per_atom": 1.7, "centre_eV": -2.31, "lower_mark_eV": -3.9, "upper_mark_eV": -0.2}, "La 4f": {"electrons_per_atom": 0.2, "centre_eV": -2.44, "lower_mark_eV": -3.7, "upper_mark_eV": -0.2}, "N 2p": {"electrons_per_atom": 3.9, "centre_eV": -3.24, "lower_mark_eV": -3.9, "upper_mark_eV": -2.5}}, "states_at_the_fermi_level_per_eV_per_atom": 0.61, "mean_states_per_eV_per_atom_in_ranges_from_the_fermi_level": {"−1.5 to 0 eV": 0.39, "−0.3 to 0 eV": 0.62, "0 to 0.3 eV": 0.63, "0 to 1.5 eV": 0.86}, "shares_at_the_fermi_level_percent": {"La 5d": 69, "La 4f": 10, "N 2p": 8, "the rest": 14}, "states_at_the_fermi_level_per_eV_per_atom_of_its_element": {"La 5d": 0.7, "La 4f": 0.098, "N 2p": 0.12}}, "structure": {"cell": {"a": 3.68, "c": 29.122}, "sites": [["La", "3a", 0, 0, 0], ["La", "6c", 0, 0, 0.2329], ["N", "6c", 0, 0, 0.3902]], "relaxed_in": "r²SCAN+rVV10", "starting_structure": "a calculated one from the Alexandria database"}, "ground_state": {"method": "r²SCAN+rVV10", "program": "our DFT code", "energy_above_hull_meV_per_atom": 9, "magnetic_order": "none"}, "notes_on_the_results": {"notes": ["Within 1.5 eV of the Fermi level the density of states, per eV and atom and averaged over about 0.1 eV, is highest (1.36) at +0.60 eV. It stays above half of that from +0.23 to +0.93 eV. Within 1.5 eV of the Fermi level it is lowest (0.10) at the lower end of that range.", "The remaining notes are on the crystal's structure and ground state.", "Another structure of this formula, one from OQMD in space group P-3m1, lies 5 meV per atom below the crystal."]}, "run_times": {"this_property": ["Our DFT code, r²SCAN+rVV10 single point with density of states (5 atoms, 11×11×11 k-mesh, 21×21×21 k-mesh for the density of states): 23 s on 16 vCPUs (AMD EPYC)."]}}